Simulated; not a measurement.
{"formula": "SrPd2AsP", "space_group": "I4mm", "property": "Bader charges", "method": {"name": "r²SCAN, with Bader's analysis of the density", "program": "our DFT code", "known_error": "In our tests on over 100 crystals, our DFT code's and VASP's mean charges of an element differed by 0.01 e in the median, and by about 0.3 e at most, in perchlorates, where our DFT code's match a calculation with all the electrons."}, "notes": ["A Bader charge is not an oxidation state: in a salt it's usually smaller, and in an alloy it also counts how the atoms share the space.", "Our own script averages the atoms' charges, and gives any maximum of the density on a bond between two like atoms of a non-metal or metalloid to those atoms.", "Electrons between the atoms, as in an electride, count as an atom's unless the density has a maximum there."], "structure": {"cell": {"a": 4.311, "c": 10.086}, "sites": [["Sr", "2a", 0, 0, 0], ["Pd", "4b", 0, 0.5, 0.2432], ["As", "2a", 0, 0, 0.3872], ["P", "2a", 0, 0, 0.6254]], "relaxed_in": "r²SCAN", "starting_structure": "a calculated one from the Open Quantum Materials Database"}, "values": {"mean_charges_e": {"Sr": 1.41, "Pd": -0.26, "As": -0.42, "P": -0.47}, "mean_basin_volumes_Å3": {"Sr": 17.4, "Pd": 18.6, "As": 20.8, "P": 18.3}}, "ground_state": {"method": "r²SCAN", "program": "our DFT code", "energy_above_hull_meV_per_atom": 15, "magnetic_order": "none"}, "run_times": {"this_property": ["Our DFT code, r²SCAN single point with Bader charges (5 atoms, 972 k-points): 19 s on 4 vCPUs (AMD EPYC)."]}}